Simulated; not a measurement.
{"formula": "Ba2EuReO6", "space_group": "Fm-3m", "property": "Bader charges", "method": {"name": "r²SCAN, with Bader's analysis of the density", "program": "our DFT code", "known_error": "In our tests on over 100 crystals, our DFT code's and VASP's mean charges of an element differed by 0.01 e in the median, and by about 0.3 e at most, in perchlorates, where our DFT code's match a calculation with all the electrons."}, "notes": ["A Bader charge is not an oxidation state: in a salt it's usually smaller, and in an alloy it also counts how the atoms share the space.", "Our own script averages the atoms' charges, and gives any maximum of the density on a bond between two like atoms of a non-metal or metalloid to those atoms.", "Electrons between the atoms, as in an electride, count as an atom's unless the density has a maximum there.", "The values leave out spin–orbit coupling.", "The remaining notes are on the crystal's structure and ground state.", "r²SCAN puts Eu's filled 4f levels too high, which narrows the gap of a compound of divalent Eu or closes it, and its volume can be 5% too small. It also binds trivalent Eu too weakly, by about 0.6 eV for each Eu atom beyond its usual error, in our test against measurement.", "Without a U, r²SCAN can turn an insulating oxide or halide with moments into a metal.", "The magnetic orders were compared without spin–orbit coupling, which is strong on Re, and can change which is lowest.", "r²SCAN can give a metal moments that are too large, or that the real one lacks, and can choose the wrong order."], "caution": "The crystal's structure or ground state is in some doubt; see the notes after the results.", "structure": {"cell": {"a": 8.503}, "sites": [["Ba", "8c", 0.25, 0.25, 0.25], ["Eu", "4a", 0, 0, 0], ["Re", "4b", 0.5, 0.5, 0.5], ["O", "24e", 0.2724, 0, 0]], "relaxed_in": "r²SCAN", "starting_structure": "a calculated one from the Materials Project"}, "values": {"mean_charges_e": {"Ba": 1.59, "Eu": 1.8, "Re": 2.72, "O": -1.28}, "mean_basin_volumes_Å3": {"Ba": 23.6, "Eu": 15.1, "Re": 9.5, "O": 13.6}}, "ground_state": {"method": "r²SCAN", "program": "our DFT code", "energy_above_hull_meV_per_atom": 0, "magnetic_order": "ferromagnetic"}, "notes_on_the_results": {"notes": ["The remaining notes are on the crystal's structure and ground state.", "Its Eu has a moment of about 6 μB, which marks it as trivalent, or nearly so. The real trivalent ion has no moment in its ground state, since its orbital moment, which is left out here, cancels its spin. r²SCAN also puts its one empty majority-spin 4f level at or just above the Fermi level, which closes any real gap or makes it far too narrow.", "The Re ions lie on a symmetry axis and, by a rough count from the net moment, may have their d level partly filled. Uniform strains that split it led to no clearly lower state, but no run started from a Jahn–Teller distortion that alternates from ion to ion. So r²SCAN could have missed a gap that needs such a distortion, or an order of the orbitals or charges."]}, "run_times": {"this_property": ["Our DFT code, r²SCAN single point with Bader charges (10 atoms, 8×8×8 k-mesh, spin-polarised): 69 s on 4 vCPUs (AMD EPYC)."]}}